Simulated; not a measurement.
{"formula": "SrV(AsO4)2", "space_group": "C2/m", "property": "magnetic ground state among collinear orders", "method": {"name": "r²SCAN+U (U = 1 eV on V)", "program": "dft", "known_error": "On oxides and halides with a U in our tests, it told rightly whether a magnet has a net moment or is an antiferromagnet in 158 of 184, missed measured ordered moments by 0.3 μB on average, and gave an order to 10 of 11 that really have none. Its competing phases and elements may have used one too. Put on one zero, their energies agreed within 0.13 meV per atom in nine of ten, but about one magnetic run in fifty ended in another state."}, "notes": ["The moments are spins alone, and a site's is that within a sphere whose radius is about 0.4 of its atom's shortest bond.", "A U can give moments to a compound with one d electron that really has none, as it does the metal SrVO₃, and VO₂, whose ions really pair."], "caution": "Some of these results are doubtful; see the notes after them.", "values": {"magnetic_order": "antiferromagnetic", "kind_of_order_is_decided_in_this_method": true, "net_moment_μB_per_formula_unit": 0.0, "site_moments_μB": {"V": [0.8, -0.8]}, "list_of_orders": [{"order": "the ground state's order (spins opposed in half of the V–V pairs at 4.87 Å and all at 7.41 Å)", "energy_meV_per_magnetic_atom": -3.8}, {"order": "spins opposed in half of the V–V pairs at 4.87 Å and none at 7.41 Å", "energy_meV_per_magnetic_atom": -3.8}, {"order": "spins opposed in none of the V–V pairs at 4.87 Å and all at 7.41 Å", "energy_meV_per_magnetic_atom": 0.0}, {"order": "parallel spins", "energy_meV_per_magnetic_atom": 0}, {"order": "spins opposed in all of the V–V pairs at 4.87 Å and all at 7.41 Å", "energy_meV_per_magnetic_atom": 1.6}]}, "structure": {"cell": {"a": 8.063, "b": 5.452, "c": 7.413, "beta": 94.12}, "sites": [["Sr", "2a", 0, 0, 0], ["V", "2c", 0, 0, 0.5], ["As", "4i", 0.3719, 0, 0.713], ["O", "4i", 0.2291, 0, 0.5327], ["O", "4i", 0.3031, 0, 0.9177], ["O", "8j", -0.0104, 0.2435, 0.6944]], "relaxed_in": "r²SCAN+U (U = 1 eV on V)", "starting_structure": "a calculated one from the Open Quantum Materials Database"}, "ground_state": {"method": "r²SCAN+U", "program": "dft", "energy_above_hull_meV_per_atom": 30}, "notes_on_the_results": {"notes": ["By their coarse meshes of k-points, the list's energies can be several meV off.", "Spins are opposed in half of the V–V pairs at 4.87 Å and in all at 5.45 Å. The spins form alternating (1 1 −1) layers, 3.9 Å apart.", "This is the lowest state found from seven collinear starts. The list's distances and energies, per V, are from rougher runs with fewer k-points, on the structure relaxed from parallel spins. With the full k-points, and relaxed only where that promised a gain, this state lies 3.8 meV per V below parallel spins. Relaxing this order promised next to no gain, so its structure is the one to which the parallel start relaxed. The list leaves out further states, from +1.6 up.", "The electrons with a U may settle in several states, and this is the lowest that a search found in this cell."]}}